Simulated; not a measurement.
{"formula": "Y2MoO6", "space_group": "C2/c", "property": "relaxed structure and formation energy", "method": {"name": "r²SCAN", "program": "dft", "known_error": "On oxides and halides in our tests, it missed measured formation enthalpies by 0.07 eV per atom and volumes by 1% on average. Its competing phases and elements may have used one too. Put on one zero, their energies agreed within 0.13 meV per atom in nine of ten, but about one magnetic run in fifty ended in another state."}, "notes": ["A learned potential took the relaxation's first steps, and DFT finished it. No distortion of lower symmetry was looked for, except any that an order of spins or orbitals brings, so the crystal may be unstable against one.", "The hull is built from a list of measured and predicted phases of these elements, in the same method. Most of those were relaxed by a learned potential and then loosely by DFT, which in a few left the potential's cell as it was.", "In our tests the cohesive energies of 22 transition metals missed by 0.4 eV per atom on average, and a compound carries its elements' errors in proportion.", "A label such as Y1 counts that element's sites, in the structure's order.", "The formation energy is relative to hcp Y (ferromagnetic in r²SCAN, unlike the real metal; the moments lower that metal by about 40 meV per Y atom), bcc Mo and O₂ molecules.", "The gap in r²SCAN is typically 20 to 30% too narrow, by our tests."], "values": {"formation_energy_eV_per_atom": -3.21, "energy_above_hull_meV_per_atom": 0, "cohesive_energy_eV_per_atom": 6.64, "band_gap_eV": 2.39, "gap_is_direct": false, "least_direct_gap_eV": 2.4, "density_g_per_cm3": 5.35, "volume_Å3_per_atom": 12.75, "magnetic_order": "none", "dimensions_of_bonding": 3, "is_polar": false, "nearest_neighbours_Å": {"Mo–O": 1.79, "Y–O": 2.17}, "neighbours": {"Y1": "8 O (6 at 2.22 to 2.37 and 2 at 2.78 Å) [distorted YO₈ cube]", "Y2 and Y3": "8 O at 2.17 to 2.65 Å", "Mo": "5 O (4 at 1.79 to 1.82 and 1 at 2.22 Å) [distorted MoO₅ trigonal bipyramid; 2 more O at 2.96 to 3.02 Å]", "O1": "3 Y (1 at 2.21, 1 at 2.26 and 1 at 2.29 Å) and 1 Mo at 2.22 Å", "O2, O5 and O6": "1 Mo at 1.79 to 1.82 Å and 2 Y at 2.39 to 2.54 Å", "O3": "4 Y at 2.17 to 2.37 Å", "O4": "1 Mo at 1.81 Å and 3 Y (1 at 2.42, 1 at 2.65 and 1 at 2.78 Å)"}, "shortest_distances_of_other_pairs_Å": {"Y–Mo": 3.44, "Y–Y": 3.58, "Mo–Mo": 3.84}, "lowest_mixture_of_other_formulas": [{"formula": "Y6MoO12", "space_group": "R-3", "share_of_atoms": 0.528, "formation_energy_eV_per_atom": -3.559, "structure_is_by_analogy": true}, {"formula": "Y2Mo3O12", "space_group": "C2/c", "share_of_atoms": 0.472, "formation_energy_eV_per_atom": -2.729, "structure_is_by_analogy": true}], "energy_above_that_mixture_meV_per_atom": -42}, "measured": ["Measured at an unlisted temperature: a = 16.354 Å, b = 11.018 Å, c = 5.351 Å and β = 108.52° (Alonso et al., Journal of Solid State Chemistry 177, 2470, 2004; COD 1533443). The relaxed volume is 0.4% larger. In the measured cell, the relaxed fractional coordinates put every atom within 0.02 Å of its measured place.", "Measured: volume 12.70 Å³/atom (diffraction)."], "structure": {"cell": {"a": 16.382, "b": 11.033, "c": 5.353, "beta": 108.42}, "sites": [["Y", "4e", 0, 0.1076, 0.25], ["Y", "4e", 0, 0.6359, 0.25], ["Y", "8f", 0.1679, 0.1162, 0.8788], ["Mo", "8f", 0.1544, 0.3594, 0.4398], ["O", "8f", 0.0722, 0.2356, 0.5835], ["O", "8f", 0.08, 0.4683, 0.4872], ["O", "8f", 0.0917, 0.0187, 0.0784], ["O", "8f", 0.1061, 0.2799, 0.1339], ["O", "8f", 0.2279, 0.2963, 0.7411], ["O", "8f", 0.2354, 0.448, 0.3642]], "relaxed_in": "r²SCAN", "before_relaxation": {"source": "a measured one from the Crystallography Open Database", "space_group": "C2/c", "cell": {"a": 16.354, "b": 11.018, "c": 5.351, "beta": 108.52}, "sites": [["Y", "4e", 0, 0.1071, 0.25], ["Y", "4e", 0, 0.6356, 0.25], ["Y", "8f", 0.1684, 0.1167, 0.8793], ["Mo", "8f", 0.1545, 0.3582, 0.4405], ["O", "8f", 0.0718, 0.2354, 0.5835], ["O", "8f", 0.0792, 0.4672, 0.4859], ["O", "8f", 0.0921, 0.0183, 0.0791], ["O", "8f", 0.106, 0.279, 0.1339], ["O", "8f", 0.2281, 0.2962, 0.7408], ["O", "8f", 0.235, 0.4482, 0.3672]]}}, "notes_on_the_results": {"notes": ["Through its 8 O, Y1 shares edges with 10 Y and 2 Mo. Through its 8 O, Y2 shares edges with 6 Y and 2 Mo, and corners with 4 Mo. Through its 8 O, Y3 shares edges with 7 Y and 1 Mo, and corners with 4 Mo. Through its 5 O, Mo shares edges with 3 Y, and corners with 6 Y.", "Another structure of this formula, one built by analogy with a form of Pr₂MoO₆, in space group I4_1/acd, lies 18 meV per atom above the crystal.", "The relaxed crystal is itself among the listed phases, one from the Materials Project, and the Materials Project or the COD lists a sample in its space group.", "No moments survive from a start with parallel spins.", "The band gap is indirect, from Γ to the zone-boundary point k = (1, 0, 0). The least direct gap lies at the zone-boundary point k = (1, 0, 0). Here k is in the reciprocal axes of the conventional cell."]}, "run_times": {"relaxation_and_ground_state": ["The learned potential PET-MAD, first guess at the structure, which DFT may not use (36 atoms): 14 s on 4 vCPUs (AMD EPYC).", "r²SCAN single point, 2 runs (36 atoms): 8 s (24 k-points, spin-polarised) and 16 s (105 k-points) on 16 vCPUs (AMD EPYC).", "r²SCAN relaxation (36 atoms, 24 k-points, 5 steps): 9 s on 16 vCPUs (AMD EPYC).", "r²SCAN single point with band energies, 3 runs (36 atoms, 24 k-points): from 8 s (bands at 17 k-points) to 22 s (bands at 76 k-points) on 16 vCPUs (AMD EPYC), summing to 40 s.", "Together these used 20 vCPU-minutes."]}}